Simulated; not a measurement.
{"formula": "UAl3", "space_group": "Pm-3m", "property": "relaxed structure and ground state", "method": {"name": "vdW-DF3-opt2", "program": "VASP 6.6.1", "in_general": "The crystal is relaxed with density functional theory in VASP, a plane-wave PAW code, using vdW-DF3-opt2, a nonlocal van der Waals functional, with spin. DFT starts from a learned potential's guess (PET-MAD or PET-OMat) where that lies near the starting structure, and from the starting structure too where the guess goes far. A few collinear magnetic orders are tried wherever a moment survives, and the relaxation keeps the starting symmetry unless such an order lowers it. All this is at 0 K, for perfectly ordered crystals, without zero-point energy, spin–orbit coupling or a Hubbard U. VASP gives the energies, forces and stresses, and our own optimiser moves the atoms and the cell, with the stress corrected for the finite cutoff.", "caveats": ["The moments on uranium are the spins alone, without the orbital moment, which opposes the spin and is usually as large or larger. The real moments on uranium, and their order, may be quite different, and in many such metals they vanish.", "Spin–orbit coupling, which is left out, splits the 5f bands of uranium, and DFT can miss strong correlation in them, so the real states at the Fermi level may be quite different.", "A partly filled f shell can have several states, which VASP didn't search, so this one may not be the lowest. We haven't tested this functional against measurements on such crystals."]}, "notes": ["The moments on uranium are the spins alone, without the orbital moment, which opposes the spin and is usually as large or larger. The real moments on uranium, and their order, may be quite different, and in many such metals they vanish.", "Uranium has no stable isotope, so this crystal is radioactive.", "A partly filled f shell can have several states, which VASP didn't search, so this one may not be the lowest. We haven't tested this functional against measurements on such crystals."], "caution": "Some of these results are doubtful; see the notes after them.", "structure": {"cell": {"a": 4.257}, "sites": [["U", "1a", 0, 0, 0], ["Al", "3c", 0, 0.5, 0.5]], "relaxed_in": "vdW-DF3-opt2", "starting_structure": "a calculated one from the Materials Project", "before_relaxation": {"space_group": "Pm-3m", "cell": {"a": 4.28}, "sites": [["U", "1a", 0, 0, 0], ["Al", "3c", 0, 0.5, 0.5]]}}, "values": {"volume_Å3_per_atom": 19.28, "density_g_per_cm3": 6.87, "formation_energy_eV_per_atom": -0.128, "band_gap_eV": 0.0, "magnetic_order": "antiferromagnetic", "net_spin_moment_μB_per_formula_unit": 0.0, "largest_atomic_spin_moment_μB": 2.03}, "notes_on_the_results": {"notes": ["Relaxed UAl₃: space group Pm-3m, 4 atoms in the primitive cell, 19.28 Å³ per atom, 6.87 g/cm³", "Neighbours: U has 12 Al at 3.01 Å [cuboctahedron]. Al has 4 U at 3.01 Å and 8 Al at 3.01 Å [cuboctahedron].", "Formation energy: −0.128 eV per atom, from α-U (space group Cmcm) and fcc Al (space group Fm-3m).", "Magnetism: antiferromagnetic, with no net moment. Spins are opposed in all of the U–U pairs at 4.26 Å and in none at 6.02 Å. The spins form alternating (111) layers, 2.5 Å apart. The moments within atomic spheres, whose radii are about 0.4 of each atom's shortest bond and so grow with it, are U ±2.03 μB.", "This is the lowest state found from five collinear starts. On the structure relaxed from parallel spins, rougher runs with fewer k-points give the states these energies in meV per U, by the share of U–U pairs that are opposed: this order (all at 4.24 Å), −71; 2/3 at 4.24 Å, −6.2; parallel, 0; 1/3 at 4.24 Å, +3.9. With each relaxed and with the full k-points, this state lies 68 meV per U below parallel spins. The list leaves out the state without moments, which lies at +142.", "The fillings of the 5f orbitals in these states weren't compared, so some of the difference between them may not be a coupling of the spins. A test from parallel spins can end in the filling that they have here, and so can't rule that out.", "Band gap (vdW-DF3-opt2): none, so it is a metal. The density of states at the Fermi level, averaged over about 0.1 eV, is 1.62 per eV per atom. Spin–orbit coupling, which is left out, splits the 5f bands of uranium, and DFT can miss strong correlation in them, so the real states at the Fermi level may be quite different."]}, "run_times": {"this_calculation": ["VASP, vdW-DF3-opt2 single point, 8 runs: from 9 s (4 atoms, 500 k-points, light settings) to 44 s (8 atoms, 7×7×7 k-mesh, spin-polarised) on 16 vCPUs, summing to 3.5 min.", "The learned potential PET-OMat, finite-difference Hessian to precondition DFT's relaxation, 3 runs: from 7 s to 13 s (both of those: 4 atoms) on 4 vCPUs, summing to 27 s.", "VASP, vdW-DF3-opt2 relaxation, 3 runs (spin-polarised, 3 steps): from 50 s (4 atoms, 256 k-points) to 1.8 min (8 atoms, 7×7×7 k-mesh) on 16 vCPUs, summing to 4.0 min.", "VASP, vdW-DF3-opt2 single point with band energies (8 atoms, 7×7×7 k-mesh, bands at 47 k-points, spin-polarised): 85 s on 16 vCPUs (Intel Xeon).", "Together these used 2.4 vCPU-hours."]}}